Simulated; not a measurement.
{"formula": "Li2SrPH", "space_group": "Cmcm", "property": "refractive index and optical absorption", "method": {"name": "r²SCAN by independent particles, moved to HSE06's gap, without excitons, local fields, phonons or spin–orbit coupling", "program": "dft", "known_error": "In our tests on 54 crystals with direct gaps over 1.2 eV, it missed the refractive index measured below the gap by 3% on average, while Abbe numbers were about a quarter too high, and absorption near the edge was often only half the measured."}, "notes": ["The onsets share the error of HSE06's gap. In our tests on 150 semiconductors to which it gave 1 to 4 eV, HSE06 missed the measured gap by 0.3 eV on average, and was up to about 1 eV too narrow in ionic ones.", "Coordinates of k are in the reciprocal axes of the conventional cell.", "The remaining notes are on the crystal's structure and ground state.", "The gap in r²SCAN is typically 20 to 30% too narrow, by our tests."], "structure": {"cell": {"a": 4.125, "b": 10.953, "c": 7.186}, "sites": [["Li", "8f", 0, 0.1699, 0.0634], ["Sr", "4c", 0, 0.4362, 0.25], ["P", "4c", 0, 0.7172, 0.25], ["H", "4a", 0, 0, 0]], "relaxed_in": "r²SCAN", "starting_structure": "a calculated one from the Alexandria database"}, "values": {"refractive_index_at_long_wavelengths": 2.46, "electronic_permittivity": 6.05, "refractive_index_at_589_nm": 2.7, "refractive_index_at_589_nm_by_polarisation": {"along a": 2.6, "along b": 2.74, "along c": 2.76}, "birefringence_at_long_wavelengths": 0.123, "birefringence_at_589_nm": 0.166, "abbe_number": null, "onset_of_direct_absorption_at_1_per_μm_eV": 2.53, "onset_above_band_gap_eV": 0.4, "onset_of_direct_absorption_at_10_per_μm_eV": 3.15, "direct_absorption_at_589_nm_per_μm": 0, "efficiency_of_an_ideal_solar_cell_0.5_μm_thick_by_direct_absorption_percent": 9.1}, "ground_state": {"method": "r²SCAN", "program": "dft", "energy_above_hull_meV_per_atom": 11, "magnetic_order": "none"}, "notes_on_the_results": {"notes": ["Every transition is moved up by 0.38 eV, which makes the least direct gap 2.46 eV, as in HSE06. The band gap in HSE06 is 2.13 eV, and without phonons nothing is absorbed between the two.", "The transition across r²SCAN's least direct gap, at the zone-boundary point k = (0, 1, 0), is allowed: its Kane energy 2|p|²/m is 1.37 eV, as a mean over polarisations (4.1 along a, 0.00 along b and 0.00 along c).", "Some polarisation reaches 1 per μm at 2.46 eV, and at 3.07 eV all of them do, a spread of 0.61 eV. By axis, it is first reached at 2.46 eV along a, 3.07 eV along b and 2.83 eV along c.", "Up to 9 eV, the mean ε₂, smoothed by 0.1 eV, has a peak of 10 at 4.1 eV.", "The mean index rises by 0.2581 from 656 to 486 nm, for an Abbe number of 6.6, which doesn't count, since the crystal absorbs at or near those wavelengths.", "Sunlight (AM1.5G) offers 11.9 mA/cm² above the band gap of 2.13 eV, of which a film 500 nm thick on a mirror, with no reflection at its front, absorbs 5.5 by direct transitions. With only the radiative loss of a perfect absorber with that gap, a film's efficiency would be 9.1%. With so indirect a gap a real film also absorbs with a phonon's help, as silicon does, and could be far more efficient."]}, "run_times": {"this_property": ["HSE06 single point with band energies (10 atoms, 108 k-points, bands at 3 k-points): 18 s on 16 vCPUs (Intel Xeon).", "r²SCAN single point with independent-particle optics (10 atoms, 120 k-points, 60-point k-mesh for the optics, 66 bands, k·p interpolation between the k-points): 42 s on 4 vCPUs (Intel Xeon).", "r²SCAN single point with independent-particle optics (10 atoms, 120 k-points, 1 k-point for the optics, 26 empty bands): 12 s on 4 vCPUs (Intel Xeon).", "Together these used 8.4 vCPU-minutes."]}}